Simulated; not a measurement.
{"series": "Ions by the loss of OH from Ti(OH)2X, in the gas", "what_changes": "the ligand X", "about": "These values are gathered from the members' own records, and the series may have further members that aren't given here. A pair of members is compared in the methods that have both. The methods disagree on it if two put it in opposite orders, each by more than any stated margin, and it's otherwise too close to tell if one is within that margin. Signs are counted likewise. A percentage is null where the mean size is within the margin. Agreement between methods doesn't show that they're right.", "quantities": [{"quantity": "the threshold at 0 K of dissociative attachment, with the electron on what is lost, in eV", "methods_and_checks": ["A threshold is the least energy that an electron has to bring for the parts at rest, with no barrier or resonance calculated, and a negative one means that the step gives out energy. Single points in PySCF, in a triple-zeta basis with diffuse functions (quadruple zeta for CCSD(T)), on ωB97X-D3(BJ) structures, with a shared spin–orbit shift and, unless the value is vertical, zero-point energy. A member may never have been made. Each ion has the lowest form that any start reached. Other isomers weren't searched for, and may lie lower. Thresholds of attachment aren't checked against measurements."], "members": [{"member": "e⁻ + TiCp(OH)2 → TiCp(OH) + OH⁻ (X = Cp)", "ωB97M-V": 3.11, "PBE0-D3(BJ)": 3.16, "r²SCAN-D4": 3.29, "B2GP-PLYP-D3(BJ)": 3.13, "CCSD(T)": 3.21}, {"member": "e⁻ + TiF(OH)2 → TiF(OH) + OH⁻ (X = F)", "ωB97M-V": 3.4, "PBE0-D3(BJ)": 3.44, "r²SCAN-D4": 3.54, "B2GP-PLYP-D3(BJ)": 3.39, "CCSD(T)": 3.53}, {"member": "e⁻ + TiCl(OH)2 → TiCl(OH) + OH⁻ (X = Cl)", "ωB97M-V": 3.28, "PBE0-D3(BJ)": 3.34, "r²SCAN-D4": 3.47, "B2GP-PLYP-D3(BJ)": 3.29, "CCSD(T)": 3.42}, {"member": "e⁻ + Ti(NMe2)(OH)2 → Ti(NMe2)(OH) + OH⁻ (X = NMe2, dimethylamido)", "ωB97M-V": 3.56, "PBE0-D3(BJ)": 3.56, "r²SCAN-D4": 3.64, "B2GP-PLYP-D3(BJ)": 3.57, "CCSD(T)": 3.69}, {"member": "e⁻ + Ti(OH)3 → Ti(OH)2 + OH⁻ (X = OH, hydroxo)", "ωB97M-V": 3.35, "PBE0-D3(BJ)": 3.38, "r²SCAN-D4": 3.5, "B2GP-PLYP-D3(BJ)": 3.32, "CCSD(T)": 3.45}], "agreement": {"margin": 0.05, "all methods": {"on_each_member's_sign": {"agree": 5, "disagree": 0}, "on_each_pair's_order": {"agree": 8, "disagree": 0, "too_close_to_tell": 2}}, "PBE0-D3(BJ) against ωB97M-V": {"on_each_member's_sign": {"agree": 5, "disagree": 0}, "on_each_pair's_order": {"agree": 8, "disagree": 0, "too_close_to_tell": 2}, "mean_difference": 0.036, "mean_absolute_difference_as_percent_of_the_mean_size": 1.1, "mean_absolute_difference_in_changes_between_members_as_percent_of_their_mean_size": 13.7}, "r²SCAN-D4 against ωB97M-V": {"on_each_member's_sign": {"agree": 5, "disagree": 0}, "on_each_pair's_order": {"agree": 8, "disagree": 0, "too_close_to_tell": 2}, "mean_difference": 0.148, "mean_absolute_difference_as_percent_of_the_mean_size": 4.4, "mean_absolute_difference_in_changes_between_members_as_percent_of_their_mean_size": 25.5}, "B2GP-PLYP-D3(BJ) against ωB97M-V": {"on_each_member's_sign": {"agree": 5, "disagree": 0}, "on_each_pair's_order": {"agree": 8, "disagree": 0, "too_close_to_tell": 2}, "mean_difference": 0.0, "mean_absolute_difference_as_percent_of_the_mean_size": 0.5, "mean_absolute_difference_in_changes_between_members_as_percent_of_their_mean_size": 11.8}, "CCSD(T) against ωB97M-V": {"on_each_member's_sign": {"agree": 5, "disagree": 0}, "on_each_pair's_order": {"agree": 8, "disagree": 0, "too_close_to_tell": 2}, "mean_difference": 0.12, "mean_absolute_difference_as_percent_of_the_mean_size": 3.6, "mean_absolute_difference_in_changes_between_members_as_percent_of_their_mean_size": 10.8}}}, {"quantity": "the threshold at 0 K of dissociative ionisation, in eV", "methods_and_checks": ["A threshold is the least energy that an electron has to bring for the parts at rest, with no barrier or resonance calculated, and a negative one means that the step gives out energy. Single points in PySCF, in a triple-zeta basis with diffuse functions (quadruple zeta for CCSD(T)), on ωB97X-D3(BJ) structures, with a shared spin–orbit shift and, unless the value is vertical, zero-point energy. A member may never have been made. Each ion has the lowest form that any start reached. Other isomers weren't searched for, and may lie lower. The check that follows covers only the members that are marked as within it. On 16 measured thresholds of dissociative ionisation (of halomethanes, three hydrides and three carbonyls), ωB97M-V is off by a mean of 0.25 eV (2.1%), which passes the limit of 3% that was set beforehand, as do its trends."], "members": [{"member": "e⁻ + TiCp(OH)2 → TiCp(OH)⁺ + OH + 2 e⁻ (X = Cp)", "ωB97M-V": 10.89, "PBE0-D3(BJ)": 10.8, "r²SCAN-D4": 11.0, "B2GP-PLYP-D3(BJ)": 10.92, "CCSD(T)": 11.11}, {"member": "e⁻ + TiF(OH)2 → TiF(OH)⁺ + OH + 2 e⁻ (X = F)", "ωB97M-V": 12.36, "PBE0-D3(BJ)": 12.31, "r²SCAN-D4": 12.45, "B2GP-PLYP-D3(BJ)": 12.44, "CCSD(T)": 12.62}, {"member": "e⁻ + TiCl(OH)2 → TiCl(OH)⁺ + OH + 2 e⁻ (X = Cl)", "ωB97M-V": 12.4, "PBE0-D3(BJ)": 12.32, "r²SCAN-D4": 12.43, "B2GP-PLYP-D3(BJ)": 12.46, "CCSD(T)": 12.66}, {"member": "e⁻ + Ti(NMe2)(OH)2 → Ti(NMe2)(OH)⁺ + OH + 2 e⁻ (X = NMe2, dimethylamido)", "ωB97M-V": 11.39, "PBE0-D3(BJ)": 11.28, "r²SCAN-D4": 11.4, "B2GP-PLYP-D3(BJ)": 11.41, "CCSD(T)": 11.61}], "agreement": {"margin": 0.05, "all methods": {"on_each_member's_sign": {"agree": 4, "disagree": 0}, "on_each_pair's_order": {"agree": 5, "disagree": 0, "too_close_to_tell": 1}}, "PBE0-D3(BJ) against ωB97M-V": {"on_each_member's_sign": {"agree": 4, "disagree": 0}, "on_each_pair's_order": {"agree": 5, "disagree": 0, "too_close_to_tell": 1}, "mean_difference": -0.0825, "mean_absolute_difference_as_percent_of_the_mean_size": 0.7, "mean_absolute_difference_in_changes_between_members_as_percent_of_their_mean_size": 3.5}, "r²SCAN-D4 against ωB97M-V": {"on_each_member's_sign": {"agree": 4, "disagree": 0}, "on_each_pair's_order": {"agree": 5, "disagree": 0, "too_close_to_tell": 1}, "mean_difference": 0.06, "mean_absolute_difference_as_percent_of_the_mean_size": 0.5, "mean_absolute_difference_in_changes_between_members_as_percent_of_their_mean_size": 6.5}, "B2GP-PLYP-D3(BJ) against ωB97M-V": {"on_each_member's_sign": {"agree": 4, "disagree": 0}, "on_each_pair's_order": {"agree": 5, "disagree": 0, "too_close_to_tell": 1}, "mean_difference": 0.0475, "mean_absolute_difference_as_percent_of_the_mean_size": 0.4, "mean_absolute_difference_in_changes_between_members_as_percent_of_their_mean_size": 3.8}, "CCSD(T) against ωB97M-V": {"on_each_member's_sign": {"agree": 4, "disagree": 0}, "on_each_pair's_order": {"agree": 5, "disagree": 0, "too_close_to_tell": 1}, "mean_difference": 0.24, "mean_absolute_difference_as_percent_of_the_mean_size": 2.0, "mean_absolute_difference_in_changes_between_members_as_percent_of_their_mean_size": 2.9}}}, {"quantity": "the threshold at 0 K of dissociative attachment, with the electron on what remains, in eV", "methods_and_checks": ["A threshold is the least energy that an electron has to bring for the parts at rest, with no barrier or resonance calculated, and a negative one means that the step gives out energy. Single points in PySCF, in a triple-zeta basis with diffuse functions (quadruple zeta for CCSD(T)), on ωB97X-D3(BJ) structures, with a shared spin–orbit shift and, unless the value is vertical, zero-point energy. A member may never have been made. Each ion has the lowest form that any start reached. Other isomers weren't searched for, and may lie lower. Thresholds of attachment aren't checked against measurements."], "members": [{"member": "e⁻ + TiF(OH)2 → TiF(OH)⁻ + OH (X = F)", "note": "In the reference determinant of B2GP-PLYP-D3(BJ), TiF(OH)⁻ is a mixture of spins (⟨S²⟩ is 1.01, against 0.75 for a pure doublet), which makes B2GP-PLYP-D3(BJ) less sure.", "ωB97M-V": 4.34, "PBE0-D3(BJ)": 4.46, "r²SCAN-D4": 4.63, "B2GP-PLYP-D3(BJ)": 4.51, "CCSD(T)": 4.52}, {"member": "e⁻ + TiCl(OH)2 → TiCl(OH)⁻ + OH (X = Cl)", "note": "In the reference determinant of B2GP-PLYP-D3(BJ), TiCl(OH)⁻ is a mixture of spins (⟨S²⟩ is 1.08, against 0.75 for a pure doublet), which makes B2GP-PLYP-D3(BJ) less sure.", "ωB97M-V": 4.07, "PBE0-D3(BJ)": 4.24, "r²SCAN-D4": 4.39, "B2GP-PLYP-D3(BJ)": 4.32, "CCSD(T)": 4.29}, {"member": "e⁻ + Ti(NMe2)(OH)2 → Ti(NMe2)(OH)⁻ + OH (X = NMe2, dimethylamido)", "note": "In the reference determinant of CCSD(T), Ti(NMe2)(OH)⁻ is a mixture of spins (⟨S²⟩ is 1.08, against 0.75 for a pure doublet), which makes CCSD(T) and B2GP-PLYP-D3(BJ) less sure.", "ωB97M-V": 4.84, "PBE0-D3(BJ)": 4.86, "r²SCAN-D4": 5.03, "B2GP-PLYP-D3(BJ)": 5.07, "CCSD(T)": 4.98}], "agreement": {"margin": 0.05, "all methods": {"on_each_member's_sign": {"agree": 3, "disagree": 0}, "on_each_pair's_order": {"agree": 3, "disagree": 0}}, "PBE0-D3(BJ) against ωB97M-V": {"on_each_member's_sign": {"agree": 3, "disagree": 0}, "on_each_pair's_order": {"agree": 3, "disagree": 0}, "mean_difference": 0.103, "mean_absolute_difference_as_percent_of_the_mean_size": 2.3, "mean_absolute_difference_in_changes_between_members_as_percent_of_their_mean_size": 19.5}, "r²SCAN-D4 against ωB97M-V": {"on_each_member's_sign": {"agree": 3, "disagree": 0}, "on_each_pair's_order": {"agree": 3, "disagree": 0}, "mean_difference": 0.267, "mean_absolute_difference_as_percent_of_the_mean_size": 6.0, "mean_absolute_difference_in_changes_between_members_as_percent_of_their_mean_size": 16.9}, "B2GP-PLYP-D3(BJ) against ωB97M-V": {"on_each_member's_sign": {"agree": 3, "disagree": 0}, "on_each_pair's_order": {"agree": 3, "disagree": 0}, "mean_difference": 0.217, "mean_absolute_difference_as_percent_of_the_mean_size": 4.9, "mean_absolute_difference_in_changes_between_members_as_percent_of_their_mean_size": 10.4}, "CCSD(T) against ωB97M-V": {"on_each_member's_sign": {"agree": 3, "disagree": 0}, "on_each_pair's_order": {"agree": 3, "disagree": 0}, "mean_difference": 0.18, "mean_absolute_difference_as_percent_of_the_mean_size": 4.1, "mean_absolute_difference_in_changes_between_members_as_percent_of_their_mean_size": 10.4}}}]}